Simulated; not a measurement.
{"material": "amorphous In₂O₃", "defect": "Ru in place of In", "method": "These results are calculated by density functional theory, in the hybrid HSE06 unless a key names another functional. The film is modelled by 6 periodic cells, with no surface, which were chosen from 8 for a low energy and a wide gap. First the learned potential PET-MAD-S 1.6 quenched them from the melt at about 60 K/ps, with springs to keep hot anions from pairing. r²SCAN then aged each by keeping whichever of over 100 local disturbances lowered it, and r²SCAN+rVV10 relaxed it to zero stress. Plain r²SCAN then relaxed its atoms once more. Each site is a random In atom of a cell. The film only relaxes about the defect, and isn't melted or annealed with it, so an impurity that was there during growth may be bonded otherwise. Our plane-wave PAW DFT code relaxed each charge at fixed volume and spin, first in r²SCAN (500 eV) from distorted starts and from the neighbouring charges' structures, and then in HSE06 (450 eV) from the best of those, at the k-point (¼, ¼, ¼), with Γ too for the band edges. Spin–orbit coupling and zero-point motion are left out. Charged cells have Kumagai and Oba's correction, and vertical levels that of Gake et al., both in our own code, with the film's dielectric constants from perturbation theory in r²SCAN, at Γ in one to three of its cells.", "known_error": "In our tests, mostly on vacancies, H and main-group guests in oxides and nitrides, a site's thermodynamic level in HSE06 moved by 0.05 eV in VASP at the same structures (root mean square), by 0.2 in a cell four times as large, and by 0.2 with 60% more starts, which moved a mean of six sites by 0.1. Most hardly moved, and a few by 1 eV or more. Those starts moved HSE06's vertical levels by 0.4 eV, and formation energies in both HSE06 and r²SCAN by 0.2, apart from two sites in Si₃N₄. Where we compared them, HSE06's gaps of such cells lay from about 1.5 eV under measured ones (SiO₂ and AlN) to about 1 over (Nb₂O₅), so whether a level near an edge is in a real film's gap isn't settled.", "check_against_measurements": "In HSE06, eleven vertical levels in amorphous oxides were 0.9 eV from measured absorption, photoemission and detrapping energies (root mean square), which misses our bar of 0.6, though an absorption also has the attraction that these leave out. The error in a change was 1.2 eV, against 2.1 for predicting none. HSE06's thermodynamic levels in two silicate glasses failed against redox potentials in melts: under 80% of pairs were in order, and changes were worse than predicting none. A melt compensates each charge and these cells don't, and the errors follow the defect's charge, by about 1 eV for each unit.", "definitions": "A level is the Fermi level at which two relaxed charges are equal in energy, whatever barrier lies between them. A vertical level keeps the atoms of its first charge, and has no attraction between electron and hole. Each method's edges are its own highest filled and lowest empty levels of the same cell with nothing added. They can be tail states, and they and the film's own traps can lie on the miscoordinated atoms that a fast quench leaves. U is the level at which a charge gains an electron less that at which it loses one. It is given only at sites where every carrier is on or beside the defect, and the spin on the Ru changes in both steps with no bond between anions made or broken, so its mean needn't be the difference of the mean levels. A carrier counts as spread if under about half of it lies in a sphere of 15 atoms' volume. So small a cell can't hold a shallow, hydrogen-like state. A state with no unpaired electron is spin-restricted. Each method has its own state of each charge, which is the lowest that it found, except that one with a spread carrier has to be 0.7 eV lower to count, and one with a carrier trapped elsewhere 0.5 eV. Charges that weren't tried can be lower, as the film itself can trap further carriers. A bond is any contact within 0.45 Å of the covalent radii's sum that no third atom bridges at over 80°. Formation energies have the Fermi level at the method's own valence edge, and exchange atoms with hcp Ru and tetragonal In. They leave out what the glass itself gained, where undoing the defect shows a gain. If the Ru held all the change, its formal valence would be the charge plus 3. An atom's spin or share is that in its Voronoi cell.", "charges_tried": ["+3", "+2", "+1", "0", "−1"], "site": "2 of 6", "place_angstrom": [1.81, 6.92, 10.54], "bonds_of_the_In_that_was_there_in_r2scan": "O at 2.05, O at 2.06, O at 2.10, O at 2.13, O at 2.21 Å", "the_host_cells_atoms_by_number_of_bonds_in_r2scan": {"In": {"5": 19, "6": 22, "7": 1}, "O": {"3": 18, "4": 45}}, "structure_before_relaxing_made_from_the_r2scan_host": {"lattice_angstrom": [[11.011, 0.068, -0.165], [0.068, 11.144, -0.133], [-0.165, -0.133, 11.095]], "positions_angstrom": {"In1": [7.03, -0.02, 6.07], "In2": [4.35, 1.04, 2.38], "In3": [1.5, 3.74, 6.11], "In4": [4.07, 0.59, 5.66], "In5": [9.76, 1.9, 5.85], "In6": [2.06, 3.99, 1.46], "In7": [8.96, 6.76, 9.19], "In8": [4.43, 3.68, 4.16], "In9": [1.28, 1.37, 3.25], "In10": [10.32, 9.56, 10.02], "In11": [4.22, 0.92, 9.65], "In12": [7.34, 2.62, 3.41], "In13": [8.69, 1.76, 9.04], "In14": [-0.02, 4.13, 9.11], "In15": [7.25, 8.34, 1.1], "In16": [4.7, 8.83, 3.57], "In17": [3.18, 4.11, 9.5], "In18": [10.09, 4.4, 3.82], "In19": [7.63, 0.73, 0.72], "In20": [4.25, 5.98, 6.35], "In21": [1.49, 9.85, 4.96], "In22": [9.9, 9.94, 6.85], "In23": [6.92, 6.03, 3.45], "In24": [5.56, 6.45, 9.33], "In25": [1.92, 6.56, 4.07], "In26": [0.68, 6.75, 7.15], "In27": [6.13, 3.58, 0.26], "In28": [6.62, 7.95, 6.31], "In29": [9.26, 10.92, 3.19], "In30": [5.74, 3.12, 7.5], "In31": [9.79, 3.22, 0.81], "In32": [9.64, 7.81, 4.27], "In33": [10.13, 6.5, 1.19], "In34": [7.06, 9.64, 9.37], "In35": [8.12, 4.97, 6.66], "In36": [1.24, 9.05, 1.87], "In37": [1.43, 0.95, 7.62], "In38": [1.14, 0.89, 10.77], "In39": [4.53, 5.98, 1.22], "In40": [3.15, 8.77, 7.74], "In41": [4.33, 9.76, 0.11], "O42": [5.11, 10.19, 2.05], "O43": [9.52, 5.24, 10.54], "O44": [8.65, 11.01, 9.92], "O45": [2.85, 0.16, 3.95], "O46": [2.54, 7.28, 6.13], "O47": [4.61, 4.86, 8.09], "O48": [2.59, 8.57, 3.64], "O49": [8.52, 7.2, 2.42], "O50": [8.08, 10.14, 1.71], "O51": [0.18, 7.49, 3.02], "O52": [2.35, 1.99, 9.32], "O53": [7.79, 3.33, 7.94], "O54": [5.53, 1.05, 7.16], "O55": [5.88, -0.08, 10.57], "O56": [8.72, 9.61, 4.87], "O57": [3.71, 6.19, 10.29], "O58": [3.35, 0.65, 0.51], "O59": [6.16, 1.99, 1.69], "O60": [5.39, 7.1, 4.83], "O61": [9.91, 8.45, 8.28], "O62": [7.83, 2.53, 10.87], "O63": [9.98, 5.62, 7.68], "O64": [8.27, 4.38, 2.69], "O65": [6.4, 5.63, 0.02], "O66": [8.12, 6.62, 5.2], "O67": [0.27, 2.66, 4.56], "O68": [1.69, 4.87, 7.91], "O69": [3.0, 2.7, 2.93], "O70": [0.55, 10.55, 0.57], "O71": [0.06, 2.7, 7.42], "O72": [5.48, 9.96, 5.2], "O73": [7.41, 9.51, 7.35], "O74": [1.59, 7.82, 8.71], "O75": [5.72, 7.46, 2.23], "O76": [2.99, 4.85, 5.04], "O77": [5.36, 1.8, 4.26], "O78": [8.74, 3.63, 5.21], "O79": [0.32, 10.54, 3.27], "O80": [2.81, 2.13, 6.41], "O81": [2.68, 5.85, 2.25], "O82": [4.92, 7.66, 7.63], "O83": [0.08, 0.13, 6.09], "O84": [0.31, 5.56, 5.18], "O85": [8.73, 0.65, 7.25], "O86": [5.87, 4.4, 5.75], "O87": [5.76, 8.32, 10.48], "O88": [10.94, 4.69, 1.92], "O89": [8.12, 1.07, 4.62], "O90": [10.43, 2.46, 10.0], "O91": [9.04, 1.66, 2.17], "O92": [0.21, 7.83, 0.25], "O93": [3.97, 3.93, 0.47], "O94": [3.68, 10.12, 9.2], "O95": [0.08, 8.41, 5.86], "O96": [0.82, 2.22, 1.38], "O97": [8.41, 8.28, 10.51], "O98": [1.36, 4.76, 10.62], "O99": [7.26, 6.47, 7.96], "O100": [0.39, 10.95, 8.88], "O101": [2.91, 8.42, 0.78], "O102": [5.14, 2.74, 9.5], "O103": [5.55, 4.65, 2.72], "O104": [2.72, 10.44, 6.56], "Ru105": [1.81, 6.92, 10.54]}}, "gap_in_hse06_ev": 2.09, "gap_in_r2scan_ev": 1.08, "levels": [{"charges": "+3/+2", "above_valence_edge_in_hse06_ev": 0.62, "below_conduction_edge_in_hse06_ev": 1.48, "above_valence_edge_in_r2scan_ev": 0.05}, {"charges": "+2/+1", "above_valence_edge_in_hse06_ev": 1.75, "below_conduction_edge_in_hse06_ev": 0.35, "above_valence_edge_in_r2scan_ev": 1.27}, {"charges": "+1/0", "above_valence_edge_in_hse06_ev": 2.68, "below_conduction_edge_in_hse06_ev": -0.59, "notes_on_hse06": ["Here it lies above the conduction edge, so charge 0 is at best metastable."]}, {"charges": "0/−1", "above_valence_edge_in_hse06_ev": null, "below_conduction_edge_in_hse06_ev": null, "notes_on_hse06": ["Here there is no value, as a carrier is spread over the cell at charge −1."]}], "vertical_levels": [{"from_charge": "+3", "to_charge": "+2", "above_valence_edge_in_hse06_ev": 1.88, "below_conduction_edge_in_hse06_ev": 0.21}, {"from_charge": "+2", "to_charge": "+3", "above_valence_edge_in_hse06_ev": -0.52, "below_conduction_edge_in_hse06_ev": 2.61, "notes_on_hse06": ["Here it lies within the valence band."]}, {"from_charge": "+2", "to_charge": "+1", "above_valence_edge_in_hse06_ev": 2.55, "below_conduction_edge_in_hse06_ev": -0.46, "notes_on_hse06": ["Here it lies within the conduction band."]}, {"from_charge": "+1", "to_charge": "+2", "above_valence_edge_in_hse06_ev": 0.94, "below_conduction_edge_in_hse06_ev": 1.15}, {"from_charge": "0", "to_charge": "+1", "above_valence_edge_in_hse06_ev": 1.89, "below_conduction_edge_in_hse06_ev": 0.2}], "u_by_charge_in_hse06_ev": {"+2": 1.13, "+1": 0.93}, "states_in_hse06": [{"charge": "+3", "unpaired_electrons": 2, "carriers": "on or beside the defect", "lowest_of_the_charges_tried_at_fermi_levels": "below 0.62 eV", "formation_energy_in_r2scan_ev": -0.42, "correction_included_in_hse06_ev": 1.1, "bonds_of_the_added_Ru": "O at 1.74, O at 1.76, O at 1.83, O at 1.86, O at 1.97 Å", "atoms_with_most_spin": [{"atom": "Ru105", "spin": 1.21}, {"atom": "O57", "spin": 0.21, "from_the_added_atom_angstrom": 1.9, "bonds": "Ru at 1.86, In at 2.18, In at 2.24 Å"}, {"atom": "O74", "spin": 0.17, "from_the_added_atom_angstrom": 1.7, "bonds": "Ru at 1.74, In at 2.30, In at 2.40 Å"}, {"atom": "O98", "spin": 0.14, "from_the_added_atom_angstrom": 1.8, "bonds": "Ru at 1.76, In at 2.50 Å"}], "other_minima": [{"uncorrected_energy_over_this_in_hse06_ev": 0.32, "unpaired_electrons": 0}, {"uncorrected_energy_over_this_in_hse06_ev": 0.44, "unpaired_electrons": 4, "carriers": "some trapped elsewhere in the film"}], "unpaired_electrons_tried_in_either_method": [0, 2, 4], "starts": {"HSE06": 3, "r²SCAN": 16}, "largest_force_ev_per_angstrom": 0.03, "relaxed_positions_of_atoms_that_moved_over_0.15_angstrom": {"In7": [9.01, 6.86, 9.04], "In14": [-0.17, 4.18, 9.03], "In22": [9.79, 9.88, 6.71], "In33": [10.26, 6.48, 1.05], "O43": [9.61, 5.36, 10.35], "O46": [2.49, 7.29, 6.36], "O49": [8.6, 7.12, 2.28], "O57": [3.67, 6.42, 10.35], "O61": [10.19, 8.45, 8.19], "O63": [9.96, 5.67, 7.54], "O68": [1.63, 4.81, 8.08], "O74": [1.74, 7.7, 9.0], "O92": [0.37, 7.87, 0.15], "O93": [3.8, 4.04, 0.37], "O97": [8.52, 8.34, 10.42], "O98": [1.35, 5.41, 10.8], "O100": [0.5, 11.01, 9.01], "Ru105": [1.93, 7.06, 10.6]}}, {"charge": "+2", "unpaired_electrons": 3, "carriers": "on or beside the defect", "lowest_of_the_charges_tried_at_fermi_levels": "above 0.62 eV and below 1.75 eV", "formation_energy_in_r2scan_ev": -0.37, "correction_included_in_hse06_ev": 0.51, "bonds_of_the_added_Ru": "O at 1.83, O at 1.86, O at 1.90, O at 1.94, O at 2.03, O at 2.43 Å", "atoms_with_most_spin": [{"atom": "Ru105", "spin": 2.01}, {"atom": "O74", "spin": 0.27, "from_the_added_atom_angstrom": 1.8, "bonds": "Ru at 1.83, In at 2.29, In at 2.31 Å"}, {"atom": "O57", "spin": 0.21, "from_the_added_atom_angstrom": 1.9, "bonds": "Ru at 1.86, In at 2.15, In at 2.19 Å"}, {"atom": "O101", "spin": 0.14, "from_the_added_atom_angstrom": 1.9, "bonds": "Ru at 1.90, In at 2.11, In at 2.13 Å"}], "unpaired_electrons_tried_in_either_method": [1, 3], "starts": {"HSE06": 1, "r²SCAN": 9}, "largest_force_ev_per_angstrom": 0.02, "relaxed_positions_of_atoms_that_moved_over_0.15_angstrom": {"In25": [1.84, 6.55, 3.92], "O46": [2.52, 7.35, 6.38], "O57": [3.7, 6.37, 10.45], "O61": [10.16, 8.42, 8.24], "O74": [1.77, 7.55, 9.11], "O76": [2.92, 4.99, 4.96], "O81": [2.52, 6.04, 1.89], "O84": [0.24, 5.61, 5.06], "O86": [5.7, 4.4, 5.81], "O92": [0.37, 7.71, 0.22], "O98": [1.41, 4.95, 10.54], "O100": [0.54, 10.95, 8.95], "O101": [2.79, 8.55, 0.61], "O103": [5.44, 4.71, 2.82], "Ru105": [1.95, 6.88, 10.8]}}, {"charge": "+1", "unpaired_electrons": 2, "carriers": "on or beside the defect", "lowest_of_the_charges_tried_at_fermi_levels": "above 1.75 eV", "formation_energy_in_r2scan_ev": 0.91, "correction_included_in_hse06_ev": 0.14, "bonds_of_the_added_Ru": "O at 1.85, O at 1.92, O at 1.94, O at 2.02, O at 2.12, O at 2.46 Å", "atoms_with_most_spin": [{"atom": "Ru105", "spin": 1.48}, {"atom": "O74", "spin": 0.21, "from_the_added_atom_angstrom": 1.9, "bonds": "Ru at 1.85, In at 2.24, In at 2.25 Å"}], "other_minima": [{"uncorrected_energy_over_this_in_hse06_ev": 0.33, "unpaired_electrons": 4}], "unpaired_electrons_tried_in_either_method": [0, 2, 4], "starts": {"HSE06": 2, "r²SCAN": 10}, "largest_force_ev_per_angstrom": 0.03, "relaxed_positions_of_atoms_that_moved_over_0.15_angstrom": {"In25": [1.84, 6.56, 3.93], "O46": [2.51, 7.36, 6.35], "O61": [10.09, 8.42, 8.26], "O64": [8.15, 4.36, 2.8], "O74": [1.72, 7.58, 9.08], "O76": [2.92, 4.98, 4.95], "O81": [2.5, 6.03, 1.9], "O86": [5.71, 4.4, 5.78], "O101": [2.8, 8.54, 0.62], "O103": [5.42, 4.73, 2.8], "Ru105": [1.91, 6.89, 10.79]}}, {"charge": "0", "unpaired_electrons": 1, "carriers": "on or beside the defect", "bonds_of_the_added_Ru": "O at 1.95, O at 2.00, O at 2.00, O at 2.09, O at 2.14, O at 2.48 Å", "atoms_with_most_spin": [{"atom": "Ru105", "spin": 0.82}], "other_minima": [{"uncorrected_energy_over_this_in_hse06_ev": 0.07, "unpaired_electrons": 1, "carriers": "some spread over the cell"}, {"uncorrected_energy_over_this_in_hse06_ev": 0.08, "unpaired_electrons": 3, "carriers": "some away from the defect"}, {"uncorrected_energy_over_this_in_hse06_ev": 0.16, "unpaired_electrons": 3}, {"uncorrected_energy_over_this_in_hse06_ev": 0.43, "unpaired_electrons": 5, "carriers": "some away from the defect"}, {"uncorrected_energy_over_this_in_hse06_ev": 1.05, "unpaired_electrons": 5}], "unpaired_electrons_tried_in_either_method": [1, 3, 5], "starts": {"HSE06": 6, "r²SCAN": 14}, "largest_force_ev_per_angstrom": 0.011, "relaxed_positions_of_atoms_that_moved_over_0.15_angstrom": {"In26": [0.71, 6.79, 7.3], "O64": [8.15, 4.36, 2.81], "O74": [1.68, 7.65, 9.01], "O81": [2.51, 6.0, 1.97], "O101": [2.8, 8.54, 0.64], "O103": [5.43, 4.74, 2.77], "Ru105": [1.86, 6.85, 10.84]}}, {"charge": "−1", "unpaired_electrons": 2, "carriers": "some spread over the cell", "bonds_of_the_added_Ru": "O at 1.95, O at 2.00, O at 2.00, O at 2.09, O at 2.14, O at 2.47 Å", "atoms_with_most_spin": [{"atom": "Ru105", "spin": 0.82}], "other_minima": [{"uncorrected_energy_over_this_in_hse06_ev": 0.08, "unpaired_electrons": 2}, {"uncorrected_energy_over_this_in_hse06_ev": 0.19, "unpaired_electrons": 4}, {"uncorrected_energy_over_this_in_hse06_ev": 0.44, "unpaired_electrons": 4}, {"uncorrected_energy_over_this_in_hse06_ev": 0.53, "unpaired_electrons": 0}], "unpaired_electrons_tried_in_either_method": [0, 2, 4], "starts": {"HSE06": 6, "r²SCAN": 14}, "largest_force_ev_per_angstrom": 0.011, "relaxed_positions_of_atoms_that_moved_over_0.15_angstrom": {"In26": [0.71, 6.79, 7.3], "O64": [8.16, 4.36, 2.79], "O74": [1.68, 7.65, 9.01], "O81": [2.51, 6.01, 1.96], "O101": [2.79, 8.54, 0.63], "O103": [5.43, 4.74, 2.77], "Ru105": [1.86, 6.85, 10.84]}}]}